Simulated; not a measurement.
{"formula": "Sr4GeSe5", "space_group": "I4", "property": "refractive index and optical absorption", "method": {"name": "r²SCAN+rVV10 by independent particles, moved to HSE06's gap, without excitons, local fields, phonons or spin–orbit coupling", "program": "dft", "known_error": "In our tests on 54 crystals with direct gaps over 1.2 eV, it missed the refractive index measured below the gap by 3% on average, while Abbe numbers were about a quarter too high, and absorption near the edge was often only half the measured."}, "notes": ["The onsets share the error of HSE06's gap. In our tests on 150 semiconductors to which it gave 1 to 4 eV, HSE06 missed the measured gap by 0.3 eV on average, and was up to about 1 eV too narrow in ionic ones.", "Coordinates of k are in the reciprocal axes of the conventional cell.", "The remaining notes are on the crystal's structure and ground state.", "The gap in r²SCAN+rVV10 is typically 20 to 30% too narrow, by our tests."], "caution": "Some of these results are doubtful; see the notes after them.", "values": {"refractive_index_at_long_wavelengths": 2.42, "electronic_permittivity": 5.84, "refractive_index_at_589_nm": 2.6, "refractive_index_at_589_nm_by_polarisation": {"across c": 2.62, "along c": 2.54}, "birefringence_at_long_wavelengths": 0.068, "birefringence_at_589_nm": 0.085, "abbe_number": 9.9, "onset_of_direct_absorption_at_1_per_μm_eV": 3.3, "onset_above_band_gap_eV": 0.25, "onset_of_direct_absorption_at_10_per_μm_eV": 3.33, "direct_absorption_at_589_nm_per_μm": 0, "efficiency_of_an_ideal_solar_cell_0.5_μm_thick_by_direct_absorption_percent": 2.1}, "structure": {"cell": {"a": 9.719, "c": 6.2}, "sites": [["Sr", "8c", 0.0997, 0.3, 0], ["Ge", "2a", 0, 0, 0.4629], ["Se", "2a", 0, 0, 0.056], ["Se", "8c", 0.0968, 0.2913, 0.4988]], "relaxed_in": "r²SCAN+rVV10", "starting_structure": "a calculated one from the Alexandria database"}, "ground_state": {"method": "r²SCAN+rVV10", "program": "dft", "energy_above_hull_meV_per_atom": 57, "magnetic_order": "none"}, "notes_on_the_results": {"notes": ["Every transition is moved up by 0.43 eV, which makes the least direct gap 3.26 eV, as in HSE06. The band gap in HSE06 is 3.05 eV, and without phonons nothing is absorbed between the two.", "The transition across r²SCAN+rVV10's least direct gap, at the zone-boundary point k = (0.5, 0.5, 0), is forbidden or nearly so: its Kane energy 2|p|²/m is under 0.01 eV. The first transition at that point whose mean Kane energy is 1 eV or more lies 0.51 eV higher. But absorption is strong just above that gap, so the transition across the least direct gap doesn't describe the edge.", "Some polarisation reaches 1 per μm at 3.28 eV, and at 3.49 eV all of them do, a spread of 0.20 eV. By axis, it is first reached at 3.49 eV across c and 3.28 eV along c.", "Up to 10 eV, the mean ε₂, smoothed, has peaks of 14 at 4.8 eV and 5.9 at 7.5 eV.", "Sunlight (AM1.5G) offers 1.6 mA/cm² above the band gap of 3.05 eV, of which a film 500 nm thick on a mirror, with no reflection at its front, absorbs 0.8 by direct transitions. With only the radiative loss of a perfect absorber with that gap, a film's efficiency would be 2.1%.", "Spin–orbit coupling, which is left out, narrows the band gap by 0.08 eV, and may move the onsets by as much."]}, "run_times": {"this_property": ["HSE06 single point with band energies (10 atoms, 45 k-points, bands at 8 k-points): 45 s on 16 vCPUs (AMD EPYC).", "r²SCAN+rVV10 single point with independent-particle optics, 2 runs (10 atoms, 81 k-points): 46 s (1 k-point for the optics, 43 empty bands) and 7.5 min (72 empty bands) on 4 vCPUs (AMD EPYC).", "Together these used 45 vCPU-minutes."]}}